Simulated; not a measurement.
{"property": "adsorption energy beyond DFT", "adsorbate": "O", "adsorbate_name": "oxygen atom", "adsorbate_formula": "O", "surface": "bare TiN(100)", "series": ["Adsorption of single atoms on bare TiN(100), changing the element", "Adsorption of OHx on bare TiN(100), changing the number of H", "Adsorption of O on the bare (100) faces of cubic nitrides and carbides, changing the compound", "Adsorption of O on the metals, nitrides and oxides that meet in selective deposition, changing the surface"], "definition": "The energy of the slab with one adsorbate, less those of the relaxed clean slab and the free adsorbate, so that a negative one means binding. It has no zero-point, thermal or spin–orbit term.", "slab": "The slab was cut from the bulk crystal, with 4 atomic layers. The lowest 2 are held at the bulk's places. Its cell has 52 Ti and 52 N, and one adsorbate on one side, which is 0.86 per nm².", "structures": "A value beyond DFT is from single points on r²SCAN+rVV10's lattice and structures, and not at its own minimum. The structure with the adsorbate is the lowest found in which it stays whole, from poses that learned potentials proposed. It is bonded to 1 Ti of the surface. Within the slab 1 Ti–N bond opened.", "methods": {"RPA": "Exact exchange and the RPA's correlation on PBEsol's orbitals, with PAW, cutoffs of 570 eV for the orbitals and 200 eV for the response, and the DFT code's own corrections for that cutoff and for the mesh. It takes the whole slab, without spin, in a cell 22 Å high, with a shifted 2×2 mesh, and the free adsorbate in a box, spin-polarised, with 2 unpaired electrons. The slab has Fermi–Dirac smearing of 0.1 eV.", "the functionals": "Plane-wave PAW DFT, with a dipole correction and Gaussian smearing of 0.2 eV, extrapolated to none. r²SCAN+rVV10 relaxed the slabs at a cutoff of 570 eV with a shifted 2×2 mesh, and their energies are single points with a Γ-centred 3×3 mesh. rev-vdW-DF2, vdW-DF2 and RPBE each relaxed the lowest structure and its references again, with no search of its own (so a looser form may be lower in it) and with the slab scaled to its own lattice, at 510 eV (570 for vdW-DF2). The free adsorbate is in a box, at Γ with 0.01 eV of smearing. The DFT code's cutoffs are the middle of a smooth edge, and its single points have its search for lower electronic states. The slab's runs have no spin, and that with the adsorbate was tested for a magnetic state."}, "known_errors": {"beyond DFT": "This sort of face and adsorbate is unchecked against measurements. In tests of convergence alone, a finer mesh or a higher response cutoff moved the RPA by 0.01 eV (1%) on average.", "the functionals": "Against 5 measured energies of small molecules on RuO₂, IrO₂ and TiN, r²SCAN+rVV10 failed our check. It missed them by 0.47 eV on average (41% of their mean), mostly binding too strongly. The other methods' errors in the energies were 31% in rev-vdW-DF2, 17% in vdW-DF2 and 36% in RPBE. Against the RPA on its own structures, on Cu, Ru, Mo and TiN, r²SCAN+rVV10 bound molecules more strongly by 0.42 eV on average (44%, in 38 cases), and atoms and radicals by 0.45 eV (12%, in 17). rev-vdW-DF2 did so by 21% and 13%. In 70 random cases, two searches that were at least as thorough as this one differed by over 0.05 eV in five (by up to 1.2 eV, or about 50%), and in a sixth only one of them found a minimum with the molecule whole. So a lower structure is missed in a few per cent or more. In 25 cases, 1.3 to 2 times the area moved the energy by 0.02 eV on average (1%), and 0.19 at most. On ten metallic faces two more held layers moved CO's and O's energies by 0.06 eV on average (2%), and by 0.13 at most. "}, "adsorption_energy_eV": {"RPA": -5.44, "r²SCAN+rVV10": -6.15, "rev-vdW-DF2": -6.14, "vdW-DF2": -6.25, "RPBE": -5.82}, "agreement": "All the methods agree on the sign.", "structure": {"about": "In Å, from the slab's nearest atom, with z along the outward normal.", "cell_ang": [[10.77, 0.0, 0.0], [0.0, 10.77, 0.0], [0.0, 0.0, 23.0]], "adsorbate": ["O 0.00 0.00 1.64"], "nearest_atoms_of_the_slab": ["Ti 0.00 0.00 0.00", "N 0.42 -2.09 -0.51", "N 2.09 0.42 -0.51", "N -2.09 -0.42 -0.51", "N -0.42 2.09 -0.51", "Ti 2.48 -1.65 -0.62", "Ti -1.65 -2.48 -0.62", "Ti -2.48 1.65 -0.62", "Ti 1.65 2.48 -0.62", "N 0.00 0.00 -2.64"]}, "run_times": ["the RPA on PBEsol's orbitals, in the DFT code, 3 runs (1 to 105 atoms): 11 to 232 s each on one H100."]}